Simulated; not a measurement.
{"formula": "Bi4GeTe7", "space_group": "P-3m1", "property": "the gap and the moments in HISS, a hybrid with two range separations", "method": {"name": "a middle-range hybrid, starting from the crystal as relaxed in r²SCAN+rVV10", "program": "dft", "run_in": "HISS", "in_general": "HISS has exact exchange only at middle range (Lucero et al., 2012). Spin–orbit coupling and zero-point motion are left out. Allowing for those, in our tests it usually beat HSE06 in main-group semiconductors above 1.5 eV (tetrahedral ones mostly within 0.3), copper and silver halides, and wide-gap ionic crystals, though there it stays too narrow. Narrower gaps were too wide, and transition-metal oxides' by up to 3 eV. The DFT code gives the levels and the moments, and our own scripts find the band edges among them.", "caveats": ["Spin–orbit coupling, which is left out, may narrow or close this gap. In our tests on 266 insulators with bismuth, pooled over methods from PBE and r²SCAN to hybrids and G₀W₀, it took 0.45 eV off the gap in the median, and up to 1.7.", "The authors of HISS fitted its three parameters partly to the band gaps of a small set of solids, and this crystal may have been among them.", "The real crystal has Ge and Bi partly mixed. This is an ordered model of it."]}, "notes": ["The DFT code calculated the crystal as relaxed in r²SCAN+rVV10, with no atom moved, in HISS, which has exact exchange only at middle range, on PBE: at most 36%, where two electrons are 0.8 Å apart, and none where they meet or are far apart."], "structure": {"cell": {"a": 4.359, "c": 24.436}, "sites": [["Bi", "2d", "1/3", "2/3", 0.1523], ["Bi", "2d", "1/3", "2/3", 0.4159], ["Ge", "1a", 0, 0, 0], ["Te", "1b", 0, 0, 0.5], ["Te", "2c", 0, 0, 0.2231], ["Te", "2d", "1/3", "2/3", 0.6549], ["Te", "2d", "1/3", "2/3", 0.9329]], "relaxed_in": "r²SCAN+rVV10", "starting_structure": "a calculated one from the Materials Project"}, "values": {"band_gap_by_HISS_in_eV": 1.1, "excess_of_the_least_direct_gap_over_the_band_gap_by_HISS_in_eV": 0}, "notes_on_the_results": {"notes": ["Band gap (HISS): 1.10 eV, direct, at A. Spin–orbit coupling, which is left out, may narrow or close this gap. In our tests on 266 insulators with bismuth, pooled over methods from PBE and r²SCAN to hybrids and G₀W₀, it took 0.45 eV off the gap in the median, and up to 1.7. r²SCAN+rVV10's own gap is 0.79 eV, and direct."]}, "run_times": {"this_calculation": ["HISS single point with band energies (12 atoms, 36 k-points, bands at 5 k-points): 5.9 min on 16 vCPUs (AMD EPYC)."]}}